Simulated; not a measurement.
{"formula": "Fr4CdBi2", "space_group": "R-3m", "property": "electric field gradients and quadrupole couplings", "method": {"name": "r²SCAN+rVV10", "program": "dft", "known_error": "In our tests on 74 crystals, 83 quadrupole couplings of various elements lay typically 10% from the measured ones, and within 25% four times in five, though small ones can be far off."}, "notes": ["The gradients are for atoms at rest. Vzz is the tensor's principal value of largest size. A coupling is the size of eQVzz/h, for the isotope's tabulated quadrupole moment Q (Stone, IAEA, INDC(NDS)-0833, 2021, and for Bi arXiv:2503.19488). A site's number counts its element's sites in the structure's order. The gradients are calculated with harder PAW data than usual, which can change the gradients at elements other than Bi by about a tenth.", "Spin–orbit coupling is left out, which can move the gradients at and beside Bi. In our tests it moved some heavy elements' by next to nothing, and Bi's in Bi₂Se₃ by over half.", "The remaining notes are on the crystal's structure and ground state.", "Nearly all the compounds of Fr from which the hull is built are copies of like elements' compounds, so a missing competing phase is likelier than usual.", "The ground state's two gaps alone don't show whether spin–orbit coupling has inverted the bands.", "Without spin–orbit coupling, the gap in r²SCAN+rVV10 of a compound of Pb, Bi or Po can be far wider than the real one, as it is in PbTe and Bi₂Te₃.", "With spin–orbit coupling a gap in r²SCAN+rVV10 is usually too narrow, unless the bands are inverted, so it needn't be nearer the real one than the gap without."], "structure": {"cell": {"a": 6.665, "c": 31.821}, "sites": [["Fr", "6c", 0, 0, 0.2082], ["Fr", "6c", 0, 0, 0.3747], ["Cd", "3a", 0, 0, 0], ["Bi", "6c", 0, 0, 0.0858]], "relaxed_in": "r²SCAN+rVV10", "starting_structure": "a guess, made by putting other elements into another crystal's structure, with its cell estimated from like compounds, by learned potentials and a fit to DFT's volumes"}, "values": {"sites": {"Fr1": {"Vzz_1e21_V_per_m2": 4.92, "asymmetry": 0.0}, "Fr2": {"Vzz_1e21_V_per_m2": 19.1, "asymmetry": 0.0}, "Cd": {"Vzz_1e21_V_per_m2": -26.8, "asymmetry": 0.0}, "Bi": {"Vzz_1e21_V_per_m2": 39.1, "asymmetry": 0.0, "Vzz_axis": "along c (towards a neighbouring Cd)", "isotope": "209Bi", "quadrupole_coupling_size_MHz": 399, "highest_NQR_line_MHz": 66.6}}}, "ground_state": {"method": "r²SCAN+rVV10", "program": "dft", "energy_above_hull_meV_per_atom": 0, "magnetic_order": "none"}, "notes_on_the_results": {"notes": ["By Löwdin's projections, Bi's p orbital along the axis of Vzz holds 1.35 electrons, and the two across it 1.61 each on average. These counts move charge from anions to cations, so they compare only between sites with like neighbours, and to about 0.03 electron. In our tests such counts followed large changes of a gradient, but not always those of about 10%."]}, "run_times": {"this_property": ["r²SCAN+rVV10 single point with electric field gradients (7 atoms, 108 k-points, 800 eV cutoff): 93 s on 4 vCPUs (Intel Xeon).", "r²SCAN+rVV10 single point (7 atoms, 108 k-points): 46 s on 4 vCPUs (Intel Xeon).", "Together these used 9.3 vCPU-minutes."]}}